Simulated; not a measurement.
{"formula": "Ta2NiS5", "space_group": "Cmcm", "property": "relaxed structure and ground state", "method": {"name": "vdW-DF3-opt2", "program": "VASP 6.6.1", "in_general": "The crystal is relaxed with density functional theory in VASP, a plane-wave PAW code, using vdW-DF3-opt2, a nonlocal van der Waals functional, with spin. DFT starts from a learned potential's guess (PET-MAD or PET-OMat) where that lies near the starting structure, and from the starting structure too where the guess goes far. A few collinear magnetic orders are tried wherever a moment survives, and the relaxation keeps the starting symmetry unless such an order lowers it. All this is at 0 K, for perfectly ordered crystals, without zero-point energy, spin–orbit coupling or a Hubbard U. VASP gives the energies, forces and stresses, and our own optimiser moves the atoms and the cell, with the stress corrected for the finite cutoff."}, "values": {"volume_Å3_per_atom": 19.28, "density_g_per_cm3": 6.25, "formation_energy_eV_per_atom": -0.992, "band_gap_eV": 0.0, "magnetic_order": "none"}, "structure": {"cell": {"a": 3.385, "b": 12.096, "c": 15.069}, "sites": [["Ni", "4c", 0, 0.199, 0.25], ["Ta", "8f", 0, 0.2783, 0.6081], ["S", "4c", 0, 0.822, 0.25], ["S", "8f", 0, 0.082, 0.1367], ["S", "8f", 0, 0.3543, 0.0493]], "relaxed_in": "vdW-DF3-opt2", "starting_structure": "a calculated one from the Materials Project", "before_relaxation": {"space_group": "Cmcm", "cell": {"a": 3.43, "b": 12.67, "c": 15.162}, "sites": [["Ni", "4c", 0, 0.1992, 0.25], ["Ta", "8f", 0, 0.2782, 0.609], ["S", "4c", 0, 0.8138, 0.25], ["S", "8f", 0, 0.0904, 0.1361], ["S", "8f", 0, 0.3467, 0.0501]]}}, "notes_on_the_results": {"notes": ["Relaxed Ta₂NiS₅: space group Cmcm, 16 atoms in the primitive cell, 19.28 Å³ per atom, 6.25 g/cm³", "Neighbours: Ni has 4 S (2 at 2.22 and 2 at 2.25 Å) and 4 Ta at 2.74 Å [NiS₄ tetrahedron, angles 97 to 115°]. Ta has 6 S at 2.43 to 2.54 Å and 2 Ni at 2.74 Å [TaS₆ octahedron, angles 84 to 101°]. S1 has 2 Ni at 2.25 Å and 2 Ta at 2.46 Å. S2 has 1 Ni at 2.22 Å and 2 Ta at 2.43 Å. S3 has 3 Ta (2 at 2.49 and 1 at 2.54 Å). The shortest Ni–Ni distance is 3.39 Å and Ta–Ta 3.39 Å.", "The strongest bonds, judged by their lengths, form layers, and the shortest contact between those is S–S at 3.49 Å.", "Formation energy: −0.992 eV per atom, from ferromagnetic fcc Ni (space group Fm-3m), bcc Ta (space group Im-3m) and orthorhombic S₈ (space group Fddd).", "Magnetism: no moments. No lower state came from starting with parallel or opposed spins.", "Band gap (vdW-DF3-opt2): none, as the valence and conduction bands overlap, by at least 0.08 eV. The density of states at the Fermi level, averaged over about 0.1 eV, is 0.19 per eV per atom."]}, "run_times": {"this_calculation": ["VASP, vdW-DF3-opt2 single point, 10 runs (light settings): from 1.7 min (16 atoms, 24 k-points, spin-polarised) to 45 min (32 atoms, 48 k-points, spin-polarised) on 32 vCPUs, summing to 2.1 h.", "The learned potential PET-OMat, finite-difference Hessian to precondition DFT's relaxation, 3 runs (16 atoms): 10 to 14 s each on 4 vCPUs, summing to 35 s.", "VASP, vdW-DF3-opt2 relaxation, 3 runs (16 atoms): from 32 min (80 k-points, 10 steps) to 82 min (54 k-points, 9 steps) on 32 vCPUs (Intel Xeon), summing to 2.5 h.", "VASP, vdW-DF3-opt2 single point with band energies (16 atoms, 160 k-points, bands at 452 k-points): 21 min on 32 vCPUs (AMD EPYC).", "Together these used 156 vCPU-hours."]}}